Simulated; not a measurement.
{"formula": "AgZn7Al12", "space_group": "R-3", "property": "Bader charges", "method": {"name": "r²SCAN, with Bader's analysis of the density", "program": "our DFT code", "known_error": "In our tests on over 100 crystals, our DFT code's and VASP's mean charges of an element differed by 0.01 e in the median, and by about 0.3 e at most, in perchlorates, where our DFT code's match a calculation with all the electrons."}, "notes": ["Sites are numbered by element in the order of the structure's list, and are given only where an element's atoms differ by 0.05 e or more.", "A Bader charge is not an oxidation state: in a salt it's usually smaller, and in an alloy it also counts how the atoms share the space.", "Our own script averages the atoms' charges, and gives any maximum of the density on a bond between two like atoms of a non-metal or metalloid to those atoms.", "Electrons between the atoms, as in an electride, count as an atom's unless the density has a maximum there."], "values": {"mean_charges_e": {"Ag": -0.48, "Zn": -0.56, "Al": 0.37}, "charges_of_unlike_sites_e": {"Zn1": -0.72, "Zn2": -0.53}, "mean_basin_volumes_Å3": {"Ag": 19.7, "Zn": 17.4, "Al": 15.1}}, "structure": {"cell": {"a": 11.673, "c": 8.219}, "sites": [["Ag", "3a", 0, 0, 0], ["Zn", "3b", 0, 0, 0.5], ["Zn", "18f", 0.0605, 0.2427, 0.9111], ["Al", "18f", 0.054, 0.2182, 0.2455], ["Al", "18f", 0.0546, 0.2425, 0.5806]], "relaxed_in": "r²SCAN", "starting_structure": "a calculated one from the Alexandria database"}, "ground_state": {"method": "r²SCAN", "program": "our DFT code", "energy_above_hull_meV_per_atom": 117, "magnetic_order": "none"}, "run_times": {"this_property": ["Our DFT code, r²SCAN single point with Bader charges (20 atoms, 7×7×7 k-mesh): 32 s on 16 vCPUs (Intel Xeon)."]}}